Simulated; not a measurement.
{"formula": "Al2SnTe", "space_group": "I-42d", "property": "effective masses", "method": {"name": "r²SCAN+rVV10 without spin–orbit coupling or phonons, as the bare bands' conductivity masses, averaged over each edge's carriers at 300 K", "program": "The DFT code and BoltzTraP2 26.3.1", "known_error": "In our tests against HSE06 with spin–orbit coupling, r²SCAN's mean masses were 8% off for the electrons of 12 semiconductors and 13% off for the holes of nine, which were mostly too light."}, "notes": ["A carrier's mass is the harmonic mean over directions.", "The distance to the next band is the least at one k-point, among the states within 0.1 eV of the edge.", "Spin–orbit coupling on its heavy atoms can change the masses markedly.", "Coordinates of k are in the reciprocal axes of the conventional cell.", "The remaining notes are on the crystal's structure and ground state.", "The gap in r²SCAN+rVV10 is typically 20 to 30% too narrow, by our tests.", "With spin–orbit coupling a gap in r²SCAN+rVV10 is usually too narrow, so it needn't be nearer the real one than the gap without."], "structure": {"cell": {"a": 6.21, "c": 12.451}, "sites": [["Al", "8d", 0.2336, 0.25, 0.125], ["Sn", "4a", 0, 0, 0], ["Te", "4b", 0, 0, 0.5]], "relaxed_in": "r²SCAN+rVV10", "starting_structure": "a calculated one from the Alexandria database"}, "values": {"electron_mass_mₑ": 0.42, "electron_masses_by_direction_mₑ": {"in the ab plane": 0.47, "along c": 0.33}, "electron_density_of_states_mass_mₑ": 1.3, "effective_density_of_conduction_states_at_300_K_per_cm3": 3.7e+19, "conduction_bottom_at": "near k = (0.14, 0, 1)", "distance_to_the_next_conduction_band_eV": 0.0, "hole_mass_mₑ": 0.49, "hole_masses_by_direction_mₑ": {"in the ab plane": 0.47, "along c": 0.54}, "hole_density_of_states_mass_mₑ": 2.1, "effective_density_of_valence_states_at_300_K_per_cm3": 7.5e+19, "valence_top_at": "Γ", "distance_to_the_next_valence_band_eV": 0.0}, "ground_state": {"method": "r²SCAN+rVV10", "program": "dft", "energy_above_hull_meV_per_atom": 82, "magnetic_order": "none"}, "run_times": {"this_property": ["r²SCAN+rVV10 single point with band energies, 2 runs (8 atoms, 36 k-points): 6 s (bands at 1 k-point) and 8 s (bands at 30 k-points) on 4 vCPUs (AMD EPYC).", "r²SCAN+rVV10 single point with band energies, 5 runs (8 atoms, 36 k-points): from 11 s (bands at 185 k-points) to 18 s (bands at 320 k-points) on 16 vCPUs (AMD EPYC), summing to 73 s.", "BoltzTraP2, band interpolation and Boltzmann transport (8 atoms, 8 bands, 678 irreducible k-points): 14 s on 4 vCPUs (Intel Xeon).", "Together these used 21 vCPU-minutes."]}}